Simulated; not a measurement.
{"formula": "Pt2B", "space_group": "P6_3/mmc", "property": "orbital make-up of the electronic states", "method": {"name": "r²SCAN, with Löwdin's projections of the states", "program": "our DFT code", "known_error": "In our tests on 61 crystals, our DFT code and VASP agreed within 0.05 eV on a centre and 1 point on a share nine times in ten, but another choice of orbitals often changes a share by 10 to 60% of itself, and typically moves a centre by 0.1 eV, or by 0.3 for an early metal's d and 0.7 for a metal's p."}, "notes": ["Our DFT code projects the states on free atoms' orbitals, made orthogonal by Löwdin's method, and our own script averages over energy, so counts and shares are approximate.", "A shell's centre is the mean energy of the middle 80% of its filled states, over all its element's atoms, and its marks are the means around their 10% and 90% points. Its count includes its share of the bonds, so a formally empty shell has one too.", "Energies are from the Fermi level, and states are counted down to −12 eV, or −17 for B 2p. A shell may have gaps between its marks, so its centre is a mean and needn't be a level. Weight in a distant band can pull a mark far out, and the centre too.", "Densities of states are of both spins, and are converged to about 5%, except beside narrow peaks and in dips. Those at the Fermi level are averaged over about 0.1 eV, so beside a steep edge they take in its tail.", "The rest of the states lies in shells that aren't named, such as most elements' outer s, or in no orbital, as between the atoms. Most metals' empty p shells aren't projected on, so their neighbours' counts and shares take in part of that weight.", "These states are calculated without spin–orbit coupling, which would split Pt 5d.", "The remaining notes are on the crystal's structure and ground state.", "A real form can lie above another if it is made at high pressure or temperature. DFT can also misrank two forms, as r²SCAN puts rutile above anatase, and hcp Co above bcc."], "caution": "The crystal's structure or ground state is in some doubt; see the notes after the results.", "structure": {"cell": {"a": 2.926, "c": 10.345}, "sites": [["Pt", "4f", "1/3", "2/3", 0.6162], ["B", "2c", "1/3", "2/3", 0.25]], "relaxed_in": "r²SCAN", "starting_structure": "a calculated one from the Materials Project"}, "values": {"filled_shells": {"Pt 5d": {"electrons_per_atom": 8.9, "centre_eV": -3.81, "lower_mark_eV": -6.8, "upper_mark_eV": -1.0}, "B 2p": {"electrons_per_atom": 2.4, "centre_eV": -5.45, "lower_mark_eV": -8.4, "upper_mark_eV": -1.3}}, "states_at_the_fermi_level_per_eV_per_atom": 0.6, "mean_states_per_eV_per_atom_in_ranges_from_the_fermi_level": {"−1.5 to 0 eV": 0.8, "−0.3 to 0 eV": 0.59, "0 to 0.3 eV": 0.45, "0 to 1.5 eV": 0.25}, "shares_at_the_fermi_level_percent": {"Pt 5d": 63, "B 2p": 22, "the rest": 15}, "states_at_the_fermi_level_per_eV_per_atom_of_its_element": {"Pt 5d": 0.57, "B 2p": 0.4}}, "ground_state": {"method": "r²SCAN", "program": "our DFT code", "energy_above_hull_meV_per_atom": 91, "magnetic_order": "none"}, "notes_on_the_results": {"notes": ["Within 1.5 eV of the Fermi level the density of states, per eV and atom and averaged over about 0.1 eV, is highest (1.23) at −1.00 eV. It stays above half of that from −1.63 to −0.63 eV. Within 1.5 eV of the Fermi level it is lowest (0.13) at +0.85 eV.", "The remaining notes are on the crystal's structure and ground state.", "The crystal lies 91 meV per atom above another structure of this formula, one built by analogy with a form of Pd₂B, in space group Pnnm."]}, "run_times": {"this_property": ["Our DFT code, r²SCAN single point with density of states (6 atoms, 784 k-points, 4,732-point k-mesh for the density of states): 14 s on 4 vCPUs (AMD EPYC)."]}}